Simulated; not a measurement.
{"material": "amorphous Hf₆₀Al₂₁Zr₁₁Si₈ oxide", "family": "amorphous high-κ oxides", "design": {"base": "Hf", "second": "Si", "second_percent": 8, "third": "Zr", "third_percent": 11, "fourth": "Al", "fourth_percent": 21, "nitrogen": 0}, "nominal_atomic_percent": {"Al": 7.25, "Hf": 20.73, "O": 65.46, "Si": 2.76, "Zr": 3.8}, "method": "One cell of this glass, which learned potentials quenched from the melt and DFT then relaxed. One cell's values scatter about the glass's. Springs kept the hot anions from pairing. So fast a quench leaves more disorder than a real glass has, and the composition may really crystallise or unmix. VASP then calculated the cells in r²SCAN+rVV10 at one k-point, without spin. A cell counts as relaxed if no force is over 0.15 eV/Å. A learned potential proposes how the ions follow a strain or a field, and directions in which it slides are pinned. That can leave one cell's modulus a fifth too high. The moduli are Voigt's averages, an upper bound. Neighbours are counted within 1.32 times the cation's usual distance to its three nearest anions, and their means are over the cations. The mean bond length averages each kind of bond's median. The formation energy is from the elements' crystals and molecules, whose runs had their own cutoff and k-meshes, with no correction. The electrons' responses are plain r²SCAN's. The spectrum is of independent electrons on a finer mesh, with the empty bands raised by HSE06's shift. Tauc's line is fitted where α is 30,000 to 200,000 per cm, and no gap is given where it ends well below the cells' lowest transitions. The index is at 633 nm, from ε∞ in a finite field, with that spectrum's dispersion.", "check_against_measurements": {"summary": "Against measurements on dense films and bulk glasses of oxides and oxynitrides, this method's mean error, and its root-mean-square error in a change, were: density 1% low and 5% (45 cases); Young's modulus 18% low and 21% (29 cases); index 1% high and 3% (34 cases); dielectric constant κ 3% low and 37% (76 cases); Tauc gap 13% low and 23% (31 cases, and 1 with no value). Over amorphous materials of all sorts, they were 1% high and 2% for 50 bond lengths, and 1% high and 13% for 53 coordination numbers. No formation energy or thermal conductivity was compared.", "properties": {"density": {"bar": "met", "least_change_taken_as_resolved": "12%"}, "Young's modulus": {"bar": "missed, with an error in a change of 21% (23% among films), against a bar of 11% and 64% for predicting no change", "least_change_taken_as_resolved": "26%"}, "refractive index": {"bar": "missed, with an error in a change of 4.1% among films, against a bar of 3.5% and 19% for predicting no change", "least_change_taken_as_resolved": "7%"}, "dielectric constant κ": {"bar": "missed, with an error in a change of 37% (45% among films), against a bar of 15% and 90% for predicting no change", "least_change_taken_as_resolved": "57%"}, "Tauc gap": {"bar": "missed, with an error in a change of 23%, against a bar of 9% and 39% for predicting no change", "least_change_taken_as_resolved": "26%"}, "mean bond length": {"bar": "missed, with an error in a change of 2.7% among films, against a bar of 2% and 22% for predicting no change", "least_change_taken_as_resolved": "4%"}, "mean coordination number": {"bar": "missed, with an error in a change of 13% (15% among films), against a bar of 10% and 69% for predicting no change", "least_change_taken_as_resolved": "17%"}}}, "atoms_in_the_cell": {"Al": 8, "Hf": 21, "O": 66, "Si": 3, "Zr": 3}, "density_g_per_cm3": 7.309, "youngs_modulus_gpa": 123.769, "mean_coordination": 5.857, "mean_bond_length_angstrom": 2.028, "formation_energy_ev_per_atom": -3.536, "static_dielectric_constant": 14.719, "refractive_index": 1.966, "tauc_gap_ev": 5.621, "bulk_modulus_gpa": 108.549, "shear_modulus_gpa": 47.241, "electronic_dielectric_constant": 3.766, "hse06_gap_between_levels_at_gamma_ev": 5.092, "failures": [], "structure_from_the_learned_potential": {"cubic_cell_side_angstrom": 10.725, "positions_angstrom": {"Al": [[2.862, 7.679, 2.824], [5.705, 1.392, 2.155], [5.68, 1.714, 8.31], [3.641, 3.896, 2.817], [0.801, 9.213, 1.561], [2.091, 1.933, 4.918], [2.395, 9.729, 4.513], [5.784, 5.824, 2.556]], "Hf": [[5.795, 9.078, 2.837], [8.278, 10.076, 8.72], [0.55, 6.955, 5.488], [8.489, 2.65, 9.166], [7.76, 7.261, 10.461], [2.705, 5.21, 8.304], [8.92, 7.417, 2.821], [4.041, 6.786, 10.714], [8.294, 10.395, 1.424], [9.648, 9.84, 5.076], [9.612, 5.776, 8.046], [0.09, 0.512, 10.258], [6.192, 5.224, 7.696], [0.758, 6.583, 0.069], [2.683, 1.448, 7.799], [8.358, 5.248, 5.022], [5.177, 0.096, 5.377], [6.945, 8.213, 6.547], [5.996, 4.104, 0.224], [5.039, 3.344, 5.214], [1.296, 3.544, 10.472]], "O": [[8.518, 9.168, 10.539], [7.889, 6.412, 6.729], [5.487, 9.694, 7.163], [3.748, 8.552, 4.697], [9.131, 1.014, 4.865], [6.537, 1.637, 5.076], [2.246, 6.323, 6.613], [3.026, 9.455, 7.657], [6.009, 6.465, 0.531], [8.988, 9.56, 3.224], [2.429, 7.275, 1.177], [10.686, 7.692, 1.796], [7.52, 5.736, 9.145], [2.198, 7.176, 9.21], [10.234, 2.658, 2.133], [4.653, 5.19, 3.998], [2.485, 5.185, 10.471], [1.393, 1.992, 6.481], [2.081, 3.485, 2.034], [0.658, 4.973, 8.746], [8.71, 0.828, 10.357], [4.959, 2.697, 3.226], [1.691, 0.358, 9.013], [7.109, 6.514, 3.771], [1.006, 9.13, 10.519], [6.45, 9.272, 4.762], [7.54, 1.378, 2.676], [7.229, 8.35, 8.559], [4.629, 5.54, 9.165], [4.905, 0.108, 3.361], [7.392, 8.399, 1.81], [4.701, 1.837, 6.762], [0.017, 4.809, 0.67], [9.801, 6.99, 9.698], [4.573, 8.55, 9.682], [2.1, 6.677, 4.061], [10.217, 10.157, 8.519], [2.681, 3.141, 8.84], [9.611, 5.533, 3.414], [4.529, 0.499, 8.934], [4.413, 4.939, 1.509], [6.855, 4.442, 2.078], [0.073, 7.61, 7.337], [5.429, 2.33, 0.668], [6.646, 4.334, 5.889], [1.34, 1.291, 3.495], [0.878, 9.276, 5.293], [9.458, 7.708, 4.841], [4.633, 7.48, 2.431], [1.444, 1.628, 0.687], [6.158, 3.341, 8.829], [10.198, 5.372, 6.016], [7.325, 1.109, 8.229], [4.207, 4.632, 6.738], [8.597, 6.198, 1.199], [3.118, 0.436, 5.285], [8.349, 3.423, 4.091], [2.096, 9.322, 2.79], [5.34, 6.948, 6.705], [8.038, 3.587, 0.088], [10.422, 10.583, 1.438], [3.011, 3.359, 4.563], [8.784, 3.951, 7.756], [6.208, 10.493, 1.37], [10.508, 2.455, 9.547], [8.425, 9.632, 6.637]], "Si": [[4.429, 9.619, 8.482], [7.953, 1.861, 4.197], [1.045, 2.198, 2.205]], "Zr": [[3.824, 6.466, 5.419], [8.966, 4.244, 1.909], [1.246, 8.894, 8.494]]}}, "structure_relaxed_by_dft": {"cubic_cell_side_angstrom": 10.691, "positions_angstrom": {"Al": [[2.86, 7.673, 2.837], [5.661, 1.397, 2.128], [5.658, 1.708, 8.298], [3.616, 3.892, 2.811], [0.796, 9.18, 1.552], [2.068, 1.948, 4.916], [2.39, 9.725, 4.488], [5.774, 5.808, 2.546]], "Hf": [[5.741, 9.068, 2.811], [8.24, 10.032, 8.679], [0.545, 6.916, 5.465], [8.471, 2.63, 9.12], [7.728, 7.247, 10.427], [2.7, 5.198, 8.293], [8.874, 7.406, 2.83], [4.015, 6.752, 0.03], [8.261, 10.377, 1.421], [9.633, 9.816, 5.068], [9.59, 5.756, 8.024], [0.092, 0.496, 10.21], [6.176, 5.211, 7.679], [0.748, 6.581, 0.076], [2.687, 1.457, 7.78], [8.342, 5.21, 5.022], [5.17, 0.098, 5.363], [6.953, 8.169, 6.481], [6.0, 4.118, 0.206], [5.021, 3.336, 5.195], [1.289, 3.534, 10.458]], "O": [[8.49, 9.141, 10.505], [7.869, 6.369, 6.724], [5.499, 9.654, 7.135], [3.748, 8.533, 4.61], [9.117, 1.019, 4.848], [6.519, 1.638, 5.065], [2.226, 6.317, 6.607], [3.042, 9.366, 7.61], [6.002, 6.421, 0.549], [8.975, 9.538, 3.215], [2.397, 7.271, 1.194], [10.633, 7.674, 1.801], [7.481, 5.697, 9.142], [2.199, 7.152, 9.193], [10.207, 2.624, 2.09], [4.647, 5.186, 3.987], [2.473, 5.18, 10.46], [1.372, 1.995, 6.48], [2.072, 3.452, 2.021], [0.66, 4.957, 8.742], [8.681, 0.817, 10.312], [4.935, 2.696, 3.215], [1.7, 0.314, 8.959], [7.079, 6.494, 3.785], [0.981, 9.079, 10.478], [6.438, 9.254, 4.724], [7.505, 1.372, 2.663], [7.23, 8.288, 8.506], [4.621, 5.52, 9.154], [4.871, 0.13, 3.348], [7.352, 8.387, 1.814], [4.681, 1.844, 6.754], [0.008, 4.806, 0.68], [9.758, 6.973, 9.673], [4.589, 8.506, 9.662], [2.094, 6.646, 4.054], [10.181, 10.112, 8.477], [2.673, 3.137, 8.835], [9.593, 5.531, 3.422], [4.509, 0.482, 8.902], [4.391, 4.929, 1.509], [6.844, 4.427, 2.075], [0.054, 7.565, 7.315], [5.402, 2.338, 0.643], [6.617, 4.322, 5.869], [1.339, 1.264, 3.498], [0.894, 9.238, 5.294], [9.397, 7.696, 4.864], [4.609, 7.457, 2.364], [1.468, 1.59, 0.671], [6.138, 3.336, 8.797], [10.176, 5.337, 6.002], [7.298, 1.11, 8.193], [4.178, 4.63, 6.718], [8.56, 6.19, 1.207], [3.111, 0.449, 5.288], [8.336, 3.412, 4.066], [2.08, 9.307, 2.778], [5.329, 6.936, 6.676], [8.035, 3.574, 0.077], [10.389, 10.552, 1.426], [2.982, 3.377, 4.551], [8.741, 3.941, 7.708], [6.17, 10.472, 1.343], [10.485, 2.437, 9.507], [8.383, 9.627, 6.608]], "Si": [[4.433, 9.563, 8.451], [7.929, 1.855, 4.18], [1.046, 2.151, 2.189]], "Zr": [[3.809, 6.437, 5.415], [8.948, 4.238, 1.896], [1.25, 8.859, 8.446]]}}, "run_times": ["melt and quench on the learned potential PET-MAD-S 1.6 (with VASP's single points, to correct its pressure), 6 runs (96 to 104 atoms): 3,446 to 7,053 s each on 4 vCPUs (AMD EPYC, Intel Xeon).", "r²SCAN+rVV10 relaxation in VASP, 6 runs (96 to 104 atoms): 169 to 695 s each on 16 vCPUs (AMD EPYC, Intel Xeon).", "r²SCAN response to a field in VASP, 4 runs (99 to 104 atoms): 874 to 2,606 s each on 16 vCPUs (AMD EPYC, Intel Xeon).", "r²SCAN+rVV10 force constants in VASP, 4 runs (99 to 104 atoms): 336 to 1,001 s each on 16 vCPUs (AMD EPYC).", "r²SCAN+rVV10 elastic constants in VASP, 6 runs (96 to 104 atoms): 521 to 1,987 s each on 16 vCPUs (AMD EPYC, Intel Xeon).", "HSE06 levels in VASP, 4 runs (99 to 104 atoms): 84 to 250 s each on 16 vCPUs (AMD EPYC, Intel Xeon).", "r²SCAN optical spectrum in VASP, 4 runs (99 to 104 atoms): 294 to 745 s each on 16 vCPUs (AMD EPYC)."]}